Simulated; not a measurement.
{"formula": "Ag2ReCl6", "space_group": "R-3", "property": "a calculation that gave no result", "of": {"calculation": "magnetocrystalline anisotropy", "settings": {"functional": "r2SCAN", "self-consistent": false}}, "method": {"name": "magnetocrystalline anisotropy, for the crystal as relaxed in r²SCAN+rVV10", "program": "dft"}, "notes": ["The remaining notes are on the crystal's structure and ground state.", "Without a U, the gap in r²SCAN+rVV10 of a compound with moments on an open d shell can be several times too narrow.", "With spin–orbit coupling a gap in r²SCAN+rVV10 is usually too narrow, so it needn't be nearer the real one than the gap without.", "The magnetic orders were compared without spin–orbit coupling, which is strong on Re, and can change which is lowest.", "r²SCAN+rVV10 can choose the wrong magnetic order, or give one to a crystal that really has none."], "caution": "The crystal's structure or ground state is in some doubt; see the notes after the results.", "structure": {"cell": {"a": 6.497, "c": 16.615}, "sites": [["Ag", "6c", 0, 0, 0.2372], ["Re", "3a", 0, 0, 0], ["Cl", "18f", 0.0142, 0.399, 0.7485]], "relaxed_in": "r²SCAN+rVV10", "starting_structure": "a measured one from the Crystallography Open Database"}, "ground_state": {"method": "r²SCAN+rVV10", "program": "dft", "energy_above_hull_meV_per_atom": 0, "magnetic_order": "antiferromagnetic"}, "notes_on_the_results": {"notes": ["The anisotropy is not settled, since second variation couldn't be solved, and self-consistent runs alone aren't made for an order of so low a symmetry. The finest k-mesh has 24 points, with a smearing of 0.05 eV.", "The remaining notes are on the crystal's structure and ground state.", "The crystal's relaxation moved far from the starting structure.", "In its magnetic order, a distortion strains the crystal by up to 0.4% and shifts atoms by up to 0.02 Å, which is averaged out in the structure that is given."]}, "run_times": {"this_calculation": ["r²SCAN single point with force-theorem magnetic anisotropy, stopped by an error (18 atoms, 24 k-points, spin-polarised): 31 s on 16 vCPUs (AMD EPYC).", "r²SCAN single point (18 atoms, 24 k-points, spin-polarised): 12 s on 16 vCPUs (AMD EPYC).", "pymatgen, Ewald sums of magnetic dipoles: 1 s on 4 vCPUs (Intel Xeon).", "Together these used 12 vCPU-minutes."]}}